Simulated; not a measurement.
{"formula": "HfTi3P2", "space_group": "I4mm", "property": "pair of antisites", "of": {"defect": "Hf and Ti on each other's sites", "charge": 0}, "method": {"name": "r²SCAN supercell, relaxed in a fixed cell", "program": "dft", "known_error": "It wasn't checked against measurement; in our tests larger cells changed it by up to 0.52 eV, and may change it by more where the two atoms aren't neighbours or leave their sites."}, "notes": ["Two nearby atoms of unlike elements, from among Hf and Ti, were exchanged in a supercell of 54 atoms that repeats every 10.4 Å, and all atoms were relaxed in the fixed cell.", "An element's sites are numbered in the order in which the structure lists them.", "The values leave out spin–orbit coupling."], "values": {"energy_to_exchange_two_nearby_atoms_eV": 0.02}, "structure": {"cell": {"a": 3.622, "c": 14.073}, "sites": [["Hf", "2a", 0, 0, 0], ["Ti", "2a", 0, 0, 0.3591], ["Ti", "4b", 0, 0.5, 0.183], ["P", "2a", 0, 0, 0.5485], ["P", "2a", 0, 0, 0.8141]], "relaxed_in": "r²SCAN", "starting_structure": "a calculated one, made by putting other elements into a structure from the Materials Project or the Crystallography Open Database and relaxing it with the learned potential PET-OMat"}, "ground_state": {"method": "r²SCAN", "program": "dft", "energy_above_hull_meV_per_atom": 30, "magnetic_order": "none"}, "notes_on_the_results": {"notes": ["The cheapest pair is Hf–Ti1 (3.24 Å), whose exchange takes 0.02 eV.", "The mean distance to the atoms that were nearest to each site goes from 2.64 to 2.61 Å with Ti on Hf's site (5 P) and from 2.64 to 2.67 Å with Hf on Ti1's site (5 P).", "A learned potential (PET-OMat) gave DFT its first guess, and found no other low minimum by pushing the atoms around this pair, leaving aside any in which it goes back. A further pair was relaxed only with that potential, which puts Hf–Ti2 (3.15 Å) higher, though it can misrank them."]}, "run_times": {"this_property": ["The learned potential PET-OMat, relaxations of a supercell with an antisite pair (54 atoms, 2 defect positions): 18 s on 16 vCPUs (AMD EPYC).", "r²SCAN relaxation in a fixed cell, 2 runs (54 atoms, 3×3×3 k-mesh, 4 steps): 46 to 62 s each on 16 vCPUs.", "r²SCAN single point, 3 runs (54 atoms): from 1.7 min (192 k-points) to 3.8 min (3×3×3 k-mesh, spin-polarised) on 16 vCPUs, summing to 8.8 min.", "r²SCAN single point, 2 runs (6 atoms): 8 s (243 k-points) and 21 s (1,728 k-points) on 4 vCPUs (Intel Xeon).", "Together these used 3.0 vCPU-hours.", "Its runs, timed or not, include those on the perfect crystal."]}}